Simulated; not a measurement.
{"material": "amorphous SiO₂/largely crystalline HfO₂ with an oxide layer of 75% Po and 25% Dy", "family": "dipole layers between amorphous silica and largely crystalline hafnia", "design": {"dopant": "Dy", "codopant": "Po", "share": 75}, "added_cations_1e14_per_cm2": {"Dy": 1.81, "Po": 5.44}, "method": "Learned potentials made this structure. NEP89 quenched the two films, and PET-MAD relaxed them, and then, with every mass set to 25 u, melted the middle of the stack at 5000 K, held it at 3200 K for 4.5 ps, cooled it to 1400 K in 9 ps and then to 100 K, and relaxed it. r²SCAN in our DFT code at 500 eV (PAW, Γ point, dipole correction) then relaxed it for up to 12 steps, towards 0.12 eV/Å. Atoms tagged 0 stayed where the potentials put them, and those tagged 2 moved as one body. The undoped stacks' and crystalline oxides' values were calculated beforehand in our DFT code, with the same PAW files. A threshold shift is the vacuum step of a blank, which is the same stack with a layer of HfO₂, less this stack's. The learned potential is poor for open 4f shells, so it melted Y in place of Dy, and only the DFT relaxation tells the two apart. There Dy is trivalent, with its 4f electrons held in the core, so their levels are left out of the gap.", "check_against_measurements": "This method missed its check: for six elements, differences between mean shifts were 0.32 V off, where 0.25 was allowed and predicting no change gives 0.44. That supports a large change's direction, and not its size. The other quantities are unchecked. Measured with Dy alone, in other stacks: about −0.25 V from a 1 nm cap, of which an unknown share reached the interface (Van Elshocht et al., Journal of Vacuum Science and Technology B 27, 209, 2009). No measured shift was compared for Po.", "limits": "There is no silicon channel, gate metal or fixed charge, and the layer was put at the interface by hand. The potentials have no explicit long-range electrostatics. PET-MAD's energies favour large dipoles more than r²SCAN's do, so it probably exaggerates differences between layers. The slab's free faces can set its gap. The melt's height is fixed by an assumed volume for each oxide, which the added thickness mostly repeats.", "note": "This is one small glass. Its step scatters from glass to glass by 0.6 to 1.2 V, depending on the layer, so only the mean of many is a prediction. A state's shares are as our DFT code divides it among the atoms, and another division would give other shares.", "caution": "Some of these results are doubtful; see the notes after them.", "zero_of_the_shifts": "The blank only adds HfO₂ to HfO₂, which should shift nothing, yet its vacuum step lies 0.26 ± 0.05 V from that of the stack with no layer, for an unknown cause. So the zero of these shifts is unsure by about that much, and those from the blank were mostly more negative than the measured ones.", "threshold_shift_of_all_cells_V": {"mean": -0.756, "standard_error": 0.068, "cells": 127, "mean_from_the_stack_with_no_layer": -0.495}, "r2SCAN": {"vacuum_step_hafnia_less_silica_eV": -0.372, "slab_gap_eV": 3.078, "highest_filled_state_shares": {"Si": 0.0, "O": 0.94, "Hf": 0.06, "Po": 0.0, "Dy": 0.0}, "lowest_empty_state_shares": {"Si": 0.02, "O": 0.49, "Hf": 0.01, "Po": 0.47, "Dy": 0.01}, "threshold_shift_V": -1.77, "largest_force_left_eV_per_angstrom": 0.095, "dopants": {"Dy": {"effective_coordination_number": 5.18, "oxygen_bond_angstrom": 2.288, "share_of_its_oxygens_on_Si": 0.91, "share_of_its_oxygens_on_Hf": 0.18}, "Po": {"effective_coordination_number": 4.05, "oxygen_bond_angstrom": 2.122, "share_of_its_oxygens_on_Si": 0.46, "share_of_its_oxygens_on_Hf": 0.54}}, "Si_O_Si_bridges": 40, "oxygens_on_one_Si": 18, "O_O_bonds": 0}, "structure_from_the_learned_potentials": {"cell_angstrom": [10.5, 10.5, 30.0], "elements": "Si Si O O O Si O Si Si O O Si O O Si O O O O O O Si O O Si Si Si Si O O O Si O O O O Si O Si O O O O O Si O O O Si O O Si O Si O O Si O O O Si O Si O O O O O Si O Si O Hf O Hf O O O O O O O O O Hf Hf Hf Hf O O O O O O O Hf Hf Hf O O O O O Hf Hf O O O O Hf O Hf O O O Hf O Hf Hf O Hf O O Hf O O O O Hf Hf Hf O Hf O O O O O Hf O Hf O O O O Po O O O O O Po Po Po O Po O O O Dy O Po O Dy O O O", "tags": "11010011101110000100101101000010011000100000001101111100010111110011101111111111112121212122211211222122222122221212212212121221212111212111122211111111111111111111111", "positions_angstrom": [[1.91, 5.578, 15.726], [5.708, 7.5, 9.732], [6.332, 1.3, 5.416], [5.571, 9.882, 13.946], [5.314, 8.679, 8.624], [4.929, 1.329, 6.27], [5.207, 2.086, 11.403], [8.141, 4.207, 10.792], [1.361, 1.521, 12.699], [9.841, 3.925, 7.143], [5.658, 6.706, 13.093], [6.748, 1.669, 11.74], [9.169, 9.781, 14.313], [1.359, 10.039, 5.663], [8.41, 9.022, 7.61], [3.289, 8.158, 5.843], [5.456, 6.79, 6.639], [8.805, 9.218, 11.737], [3.045, 9.826, 7.856], [9.927, 9.384, 7.181], [4.47, 6.51, 10.272], [8.284, 3.799, 7.605], [2.982, 2.372, 10.041], [7.922, 2.723, 11.411], [10.483, 0.13, 6.308], [9.88, 9.642, 12.905], [7.74, 1.018, 6.19], [6.879, 6.454, 7.334], [4.402, 2.863, 6.35], [0.426, 1.409, 7.178], [1.1, 2.917, 11.763], [3.821, 6.833, 6.622], [3.861, 0.31, 5.58], [9.557, 4.773, 11.303], [2.155, 7.427, 10.841], [8.003, 7.577, 7.005], [0.567, 2.962, 7.569], [3.082, 6.84, 8.1], [1.69, 3.311, 10.275], [7.867, 2.301, 7.177], [8.279, 9.181, 9.202], [9.19, 0.723, 5.437], [6.716, 6.516, 8.953], [3.444, 5.372, 5.996], [4.472, 10.071, 8.629], [1.948, 3.514, 6.995], [6.887, 0.78, 15.774], [4.156, 0.009, 10.152], [2.856, 9.693, 6.226], [0.323, 8.305, 12.899], [3.361, 8.02, 13.986], [3.346, 5.754, 9.294], [6.479, 8.278, 10.91], [5.946, 0.861, 14.475], [8.104, 3.951, 9.197], [0.556, 2.949, 9.188], [3.469, 4.04, 6.945], [0.212, 0.432, 12.344], [7.447, 10.14, 6.972], [4.179, 8.645, 16.166], [6.69, 5.416, 13.066], [2.848, 1.035, 12.259], [2.668, 8.616, 15.499], [2.212, 4.898, 10.172], [3.98, 4.497, 8.45], [5.157, 0.792, 7.804], [1.059, 5.779, 12.647], [7.01, 0.378, 10.787], [3.827, 1.355, 10.992], [7.414, 4.981, 6.909], [7.631, 9.416, 10.669], [6.937, 1.433, 13.301], [7.809, 6.483, 20.546], [7.13, 4.987, 19.352], [7.763, 1.27, 20.435], [4.47, 10.195, 18.746], [4.671, 1.823, 14.772], [2.899, 5.169, 14.419], [7.298, 8.105, 15.624], [8.181, 5.509, 13.773], [6.176, 2.666, 20.934], [9.492, 2.682, 20.8], [2.508, 9.581, 24.575], [6.002, 7.558, 20.888], [2.505, 2.897, 23.05], [5.383, 8.078, 14.684], [6.005, 8.146, 23.055], [9.434, 8.916, 19.018], [4.256, 6.743, 22.569], [9.574, 0.176, 20.015], [9.507, 9.577, 24.58], [7.755, 9.265, 22.763], [2.505, 1.521, 24.522], [9.523, 5.358, 20.565], [2.605, 4.764, 16.956], [4.258, 0.232, 24.147], [2.822, 9.116, 18.882], [8.437, 10.192, 16.211], [2.506, 6.772, 24.525], [0.756, 9.264, 22.76], [0.759, 6.744, 22.568], [0.766, 2.593, 18.709], [0.756, 4.015, 22.757], [6.006, 2.898, 23.05], [7.757, 0.23, 24.148], [2.503, 4.33, 24.576], [7.754, 6.745, 22.569], [4.381, 7.669, 18.872], [4.255, 1.494, 22.566], [7.756, 5.481, 24.148], [0.758, 1.493, 22.564], [9.506, 2.897, 23.049], [0.771, 8.025, 18.98], [6.007, 4.326, 24.579], [6.58, 10.224, 20.616], [4.255, 5.481, 24.151], [7.757, 1.493, 22.565], [6.045, 9.143, 19.141], [0.757, 5.48, 24.147], [9.506, 6.768, 24.523], [0.838, 1.444, 20.435], [4.256, 4.015, 22.762], [2.417, 5.43, 20.557], [9.506, 8.147, 23.054], [1.923, 10.497, 19.887], [4.259, 9.267, 22.758], [9.506, 1.517, 24.518], [5.359, 6.058, 15.611], [2.507, 8.148, 23.053], [2.569, 3.939, 19.063], [0.757, 0.232, 24.146], [1.048, 2.179, 14.143], [4.129, 6.552, 20.497], [4.519, 4.891, 19.414], [6.005, 9.575, 24.584], [2.577, 7.936, 20.849], [9.507, 4.328, 24.577], [2.281, 2.813, 20.842], [5.715, 3.229, 19.066], [7.496, 2.234, 18.75], [0.788, 6.596, 20.383], [6.007, 1.515, 24.517], [7.757, 4.015, 22.76], [6.003, 6.766, 24.525], [6.097, 4.042, 17.057], [4.623, 3.926, 15.378], [3.94, 2.629, 18.419], [2.028, 9.532, 17.032], [7.711, 9.962, 18.112], [10.089, 0.813, 16.501], [9.457, 7.882, 20.881], [0.267, 7.02, 11.276], [9.564, 3.92, 18.984], [6.426, 6.052, 17.41], [7.776, 7.66, 18.951], [1.553, 0.907, 16.117], [9.576, 8.512, 16.926], [1.917, 9.955, 14.7], [6.946, 5.112, 11.455], [10.27, 4.214, 13.417], [0.721, 5.167, 18.791], [9.166, 7.059, 15.473], [8.39, 5.714, 16.792], [3.304, 6.475, 12.6], [1.828, 7.221, 15.871], [5.801, 4.163, 13.663], [0.362, 5.147, 15.337]]}, "structure_after_r2SCAN": {"cell_angstrom": [10.5, 10.5, 30.0], "elements": "Si Si O O O Si O Si Si O O Si O O Si O O O O O O Si O O Si Si Si Si O O O Si O O O O Si O Si O O O O O Si O O O Si O O Si O Si O O Si O O O Si O Si O O O O O Si O Si O Hf O Hf O O O O O O O O O Hf Hf Hf Hf O O O O O O O Hf Hf Hf O O O O O Hf Hf O O O O Hf O Hf O O O Hf O Hf Hf O Hf O O Hf O O O O Hf Hf Hf O Hf O O O O O Hf O Hf O O O O Po O O O O O Po Po Po O Po O O O Dy O Po O Dy O O O", "tags": "11010011101110000100101101000010011000100000001101111100010111110011101111111111112121212122211211222122222122221212212212121221212111212111122211111111111111111111111", "positions_angstrom": [[2.253, 5.383, 15.594], [5.725, 7.503, 9.73], [6.332, 1.3, 5.416], [5.742, 9.723, 14.21], [5.314, 8.679, 8.624], [4.929, 1.329, 6.27], [5.266, 2.052, 11.426], [8.241, 4.158, 10.785], [1.449, 1.407, 12.677], [9.841, 3.925, 7.143], [5.902, 6.626, 13.184], [6.811, 1.621, 11.753], [9.506, 9.472, 14.275], [1.359, 10.039, 5.663], [8.41, 9.022, 7.61], [3.289, 8.158, 5.843], [5.456, 6.79, 6.639], [8.842, 9.136, 11.742], [3.045, 9.826, 7.856], [9.927, 9.384, 7.181], [4.587, 6.441, 10.29], [8.284, 3.799, 7.605], [3.014, 2.232, 10.011], [7.972, 2.702, 11.449], [10.483, 0.13, 6.308], [10.058, 9.462, 12.781], [7.74, 1.018, 6.19], [6.879, 6.454, 7.334], [4.402, 2.863, 6.35], [0.426, 1.409, 7.178], [1.157, 2.781, 11.739], [3.821, 6.833, 6.622], [3.861, 0.31, 5.58], [9.706, 4.667, 11.247], [2.346, 7.062, 10.545], [8.003, 7.577, 7.005], [0.567, 2.962, 7.569], [3.082, 6.84, 8.1], [1.736, 3.185, 10.249], [7.867, 2.301, 7.177], [8.279, 9.181, 9.202], [9.19, 0.723, 5.437], [6.716, 6.516, 8.953], [3.444, 5.372, 5.996], [4.472, 10.071, 8.629], [1.948, 3.514, 6.995], [7.274, 0.689, 15.762], [4.221, -0.054, 10.176], [2.856, 9.693, 6.226], [0.564, 8.194, 12.54], [3.638, 7.907, 14.017], [3.28, 5.817, 9.377], [6.489, 8.282, 10.916], [6.182, 0.725, 14.576], [8.104, 3.951, 9.197], [0.556, 2.949, 9.188], [3.469, 4.04, 6.945], [0.323, 0.313, 12.288], [7.447, 10.14, 6.972], [4.271, 8.38, 16.311], [6.944, 5.35, 13.079], [2.958, 0.964, 12.282], [2.832, 8.462, 15.469], [2.224, 4.734, 10.167], [3.98, 4.497, 8.45], [5.157, 0.792, 7.804], [1.249, 5.676, 12.609], [7.086, 0.366, 10.765], [3.901, 1.298, 11.0], [7.414, 4.981, 6.909], [7.67, 9.386, 10.683], [7.03, 1.248, 13.278], [8.542, 6.172, 20.396], [7.829, 4.68, 19.192], [8.443, 0.933, 20.266], [5.159, 9.888, 18.587], [4.94, 1.707, 14.91], [3.252, 5.05, 14.291], [7.637, 7.975, 15.642], [8.465, 5.464, 13.712], [6.868, 2.354, 20.73], [10.201, 2.336, 20.619], [3.236, 9.243, 24.408], [6.711, 7.23, 20.731], [3.234, 2.559, 22.882], [5.635, 7.871, 14.846], [6.733, 7.808, 22.888], [10.163, 8.596, 18.862], [4.984, 6.404, 22.402], [10.268, -0.158, 19.864], [10.235, 9.239, 24.413], [8.484, 8.926, 22.595], [3.233, 1.183, 24.355], [10.2, 5.0, 20.419], [3.051, 4.555, 16.76], [4.986, -0.106, 23.98], [3.537, 8.789, 18.563], [8.79, 10.046, 16.187], [3.234, 6.433, 24.358], [1.484, 8.926, 22.592], [1.487, 6.406, 22.401], [1.461, 2.188, 18.504], [1.484, 3.676, 22.59], [6.734, 2.56, 22.882], [8.485, -0.108, 23.981], [3.232, 3.991, 24.409], [8.482, 6.406, 22.402], [5.133, 7.349, 18.697], [4.983, 1.155, 22.398], [8.485, 5.143, 23.981], [1.487, 1.154, 22.397], [10.234, 2.559, 22.882], [1.425, 7.606, 18.771], [6.736, 3.988, 24.412], [7.192, 9.966, 20.598], [4.984, 5.143, 23.983], [8.486, 1.155, 22.398], [6.716, 8.852, 19.135], [1.485, 5.142, 23.98], [10.235, 6.43, 24.355], [1.558, 1.049, 20.266], [4.985, 3.677, 22.594], [3.15, 5.076, 20.434], [10.234, 7.809, 22.886], [2.612, 10.1, 19.689], [4.987, 8.929, 22.591], [10.234, 1.179, 24.351], [5.665, 5.953, 15.76], [3.235, 7.809, 22.885], [3.22, 3.597, 18.943], [1.485, -0.106, 23.978], [1.16, 2.046, 14.124], [4.815, 6.244, 20.348], [5.234, 4.636, 19.158], [6.734, 9.237, 24.416], [3.286, 7.594, 20.62], [10.235, 3.989, 24.41], [2.994, 2.449, 20.633], [6.414, 2.922, 18.868], [8.217, 1.969, 18.574], [1.493, 6.234, 20.229], [6.735, 1.177, 24.35], [8.485, 3.677, 22.592], [6.732, 6.428, 24.357], [6.702, 3.801, 16.854], [5.004, 3.813, 15.444], [4.617, 2.405, 18.121], [2.257, 9.451, 17.013], [8.278, 9.762, 18.121], [10.386, 0.713, 16.441], [10.184, 7.54, 20.706], [0.446, 6.717, 11.127], [10.23, 3.545, 18.863], [6.974, 5.778, 17.421], [8.457, 7.386, 18.818], [1.835, 0.772, 16.068], [10.059, 8.367, 16.776], [2.1, 9.784, 14.663], [7.124, 5.135, 11.452], [10.449, 4.085, 13.404], [1.41, 4.765, 18.717], [9.531, 6.976, 15.358], [8.901, 5.568, 16.642], [3.544, 6.4, 12.59], [2.014, 7.027, 15.761], [6.157, 4.063, 13.697], [0.723, 4.904, 15.246]]}, "notes_on_the_results": {"known_limit": "Where our DFT code holds a lanthanide's 4f shell in the core, it uses pslibrary's PAW files with an added f projector. That projector was set by agreement with VASP, so a repeat in VASP isn't wholly independent. "}, "run_times": ["melt and quench of 2 cells with the learned potential PET-MAD, 64 runs (167 atoms): 2,096 to 4,806 s each on 4 vCPUs (AMD EPYC, Intel Xeon).", "r²SCAN relaxation in our DFT code, 128 runs (167 atoms): 538 to 2,374 s each on 16 vCPUs (AMD EPYC, Intel Xeon).", "HSE06 single point in our DFT code, 4 runs (167 atoms): 766 to 1,958 s each on 16 vCPUs (AMD EPYC, Intel Xeon)."]}